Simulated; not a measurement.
{"title": "A matched pair for the selective deposition of Y₂O₃: Y(MeCp)₃, with SiMe₃(NMe₂) as the inhibitor, on TiN(100) and on HfO₂", "precursor": "Y(MeCp)₃ [tris(methylcyclopentadienyl)yttrium]", "inhibitor": "SiMe₃(NMe₂) [(dimethylamino)trimethylsilane]", "co-reactant": "H₂O [water]", "series": ["Selective deposition: each precursor, after SiMe₃(NMe₂) [(dimethylamino)trimethylsilane], on two surfaces. The first is bare TiN(100), and the second is amorphous HfO₂ with 6.7 OH per nm²"], "method": "Plane-wave PAW DFT, on periodic slabs. Learned potentials quenched any glass and proposed the poses and paths, and r²SCAN+rVV10 refined the lowest, so it gives the structures, bond lengths and charges. The other functionals' energies are single points on those structures, with hybrids only where the slab has a gap. A lower pose or path may exist, and only a few sorts of first reaction were searched. On a layer those were up to three sorts at what is left of the surface, and one attack on the inhibitor.", "known_errors": "Such calculations failed our test of whether they predict a measured selectivity. A kinetic rule, which we fixed beforehand, turned their energies into a call of growth on one surface, on the other, or with no selectivity. It was right for 22 of 50 published cases (44%), where always saying “no selectivity” is right for 25. Of the 25 selective cases it got 6 and had 3 backwards, and it called 9 of the other 25 selective. Where all the functionals agreed it was right for 19 of 38. On 24 further cases it got 11, as does that same guess. This tests the slabs, the energies and that rule together, and says nothing of any one energy's accuracy. The simpler comparisons of rates that are given here weren't tested themselves, and neither they nor the methods' agreement should be read as a forecast of whether or where a film grows. Each surface is one small, ideal patch, which is taken to stay as it is. A rate is that of the most reactive site that was found, however scarce, so a face with few such sites can seem as reactive as one with many. Steps, grain boundaries, dirt, later reactions, the precursor's decomposition in the gas and the growth of nuclei are left out, so a ratio of first steps' rates isn't a film's selectivity. This method's transition states missed our check against measurements: r²SCAN+rVV10 put 18 of 19, mostly of small molecules on silicon and metals, lower against the gas than experiments do, and was off by 0.38 eV on average (76% of their mean size, or 3.7 decades in a rate at 250 °C), and rev-vdW-DF2 by 0.30 eV (59%). A second check judged r²SCAN+rVV10's mean errors by pass marks that we fixed beforehand. Its measurements are mostly of small molecules, and its desorptions mostly of weakly bound ones, near 200 K. The 55 free-energy barriers to desorption from metals were 22% off, mostly too high, which passes, but is no better than guessing one value for all (rev-vdW-DF2 was 30% off, mostly too low, and misses). Without Au and Ag r²SCAN+rVV10's error is 32%, which would miss. The 31 on bare oxides and graphite were 18% off, which passes (rev-vdW-DF2 was 29% off, and misses). The 20 prefactors of desorption were 1.5 decades off, mostly too high, which only just passes, but is no better than guessing one value for all. The 16 free-energy barriers to a first reaction on metals were 26% off, mostly too low, which misses (rev-vdW-DF2 was 26% off, mostly too low, and misses). The 14 free-energy barriers to a layer's decomposition on metals were 51% off, mostly too high, which misses, and is no better than guessing one value for all (rev-vdW-DF2 was 50% off, and misses). The worst was four times too high, in a perfect layer that left its fragments no free site, and 3 more layers gave no value. The 10 chances that a precursor reacts at a collision were 4.2 decades off, too high in 8, which misses, and is no better than guessing one value for all (rev-vdW-DF2 was 4.0 decades off, too high in 8, and misses). About half of those references are our estimates from the dose that saturates a face, whereas the calculation is for its best site. The 12 chances that H₂ or CH₄ reacts at a collision with a metal were 1.6 decades off, too high in 12, which passes (rev-vdW-DF2 was 1.0 decades off, too high in 10, and passes). The 43 full layers' densities were 27% off, which misses. On metals the outcome was right for 42 of 43 molecules that react on heating, and 18 of 27 that leave whole, which misses. Another 5 of its slowest cases hadn't ended. No rate was checked for a precursor of Mo, Ru or Hf, on a native oxide, or for any precursor on a layer. ", "definitions": "Energies are electronic ones, in eV, with no zero-point term. A binding energy, a top and a reaction energy count from the surface and the molecule apart, and are negative where they lie lower. A reaction's top is its highest saddle, or what stands in for one, and its products may lie higher still. Its barrier is that top above the whole molecule's bound state, as it's given. No barrier was searched between that state and the gas or a path's start, so the desorption barrier is taken as the binding's size. A reaction's values are those of the site where its path was followed, and its product may lie lower at another. A table of the fastest reaction's rates takes each method's own fastest at each temperature. But on a layer each reaction's way in from the gas was followed too, and gives the top where it's the harder step. A layer's loss counts from the intact layer, with any co-reactant apart. It's that of one of the better-held molecules, so a weaker one may go sooner, and the last ones later. A method that has no value for it is given r²SCAN+rVV10's in the fates. Those and the uptakes are a freshly dosed layer's, before any co-reactant. A star marks what is bound to the surface, and ·H a molecule or ligand that has taken up a hydrogen.", "rates": {"about": "Rates are by transition-state theory, from each named method's energies on r²SCAN+rVV10's structures, with a value for each temperature. The spread is the range of the methods' logarithms. rev-vdW-DF2 and optB88-vdW are close kin, so their agreement shows little. Gases are ideal, with their translation, rigid rotation, symmetry number and spin. Calculated vibrations are r²SCAN+rVV10's harmonic ones, of the whole molecule and of the surface's light atoms that it engages. A small imaginary one counts as real, and any under 50 cm⁻¹ is raised to that. Estimated vibrations come from a rule of ours, which turns a gas's rigid motions into soft vibrations and is fitted to calculated ones, so their prefactors are only typical ones. On 919 calculated states, most of them outside that fit, it misses the free energy's thermal part by 12% on average (about 13-fold in a rate at 280 °C), and by far more with bulky ligands, so it's shifted to match a like calculated state where there is one. For a bulky precursor that is bonded or reacting on an insulator's layer, that shift instead comes from fits of ours to how tightly its structure is held, made on about 4,000 calculated states. With each face left out in turn, they miss those states' thermal part by 5% on average (about threefold in a rate at 250 °C). They're less sure in the most crowded states, and at a top that is no saddle. Every site is taken to cover 0.2 nm², to match the calculated one, to ignore its neighbours and to trap each molecule that strikes it while it's empty. Desorption follows from that by detailed balance. “At once” marks a constant over kT/h, about 10¹³ s⁻¹, where this theory fails and no spread is given. A reaction's rate is how fast an unreacted site is converted for good, if that were its only reaction. A product can fall back until its by-product leaves, or until a further step uses it up, which is assumed to take a second. Only the time that a site spends unreacted is counted, so a rate can exceed that step's. A layer's group that leaves as a molecule counts as lost only once it's in the gas. An H atom that splits off an arriving molecule on a metal is assumed not to return. The rate includes the wait for a molecule, so it can't exceed the collisions, and methods that all reach that limit may still differ on the barrier. Tunnelling, other conformers and a weakly bound molecule's free gliding are left out, so the spread isn't the whole error. These are single steps on an ideal face, and not rates of growth.", "celsius": [150, 250, 350], "pressures_Pa": {"precursor": 10, "inhibitor": 100, "co-reactant": 100}}, "surfaces": {"TiN(100)": {"is": "bare TiN(100)", "work_function_eV": {"r²SCAN+rVV10": 2.79}}, "HfO₂": {"is": "amorphous HfO₂ with 6.7 OH per nm²", "note": "This is one patch of 1.2 nm² of one glass, whose sites differ from each other and from other patches'.", "slab's_band_edges_from_the_vacuum_eV": {"r²SCAN+rVV10": {"highest_filled": -5.69, "lowest_empty": -1.4}, "HSE06-D3(BJ)": {"highest_filled": -6.39, "lowest_empty": -1.07}}}}, "precursor_on_the_clean_surfaces": {"TiN(100)": {"cell": "1.16 nm², 104 atoms before the gas, 3×3 k-points and 510 eV", "whole_molecule": {"held_by": "no bond or hydrogen bond, going by distances", "shortest_distances_Å": {"its C to the face's Ti": 2.69}, "its_most_stretched_bond": "Y–C, by 3%", "bader_charge_of_the_bound_molecule_e": -0.08, "binding_energy_eV": {"r²SCAN+rVV10": -1.13, "rev-vdW-DF2": -0.92, "optB88-vdW": -1.16, "spread": "0.24 eV (21%)"}, "vibrations": "calculated", "desorption": {"log10_prefactor_per_second_at_250_C": 18.0, "log10_rate_constant_per_second": {"r²SCAN+rVV10": [5.5, 7.9, 9.5], "rev-vdW-DF2": [8.0, 10.0, 11.2], "optB88-vdW": [5.1, 7.6, 9.2], "spread": [2.9, 2.4, 2.0]}}}, "fastest_reaction_by_r²SCAN+rVV10_at_250_C": {"equation": "Y(MeCp)₃ → C₁₈H₂₀Y* + H*, by C–H scission, on the face's metal atoms", "doubts": ["Some of these results are doubtful; see the notes after them."], "sort": "scission of one of its C–H bonds on the face's metal atoms", "lengths_at_its_top_Å": {"C–H, parting": 1.46}, "bader_charge_of_the_gas's_atoms_at_its_end_e": -1.18, "barrier_eV": {"r²SCAN+rVV10": 1.07, "rev-vdW-DF2": 1.17, "optB88-vdW": 1.11, "spread": "0.10 eV (9%)"}, "top_eV": {"r²SCAN+rVV10": -0.07, "rev-vdW-DF2": 0.25, "optB88-vdW": -0.06, "spread": "0.32 eV"}, "reaction_energy_eV": {"r²SCAN+rVV10": -1.3, "rev-vdW-DF2": -0.81, "optB88-vdW": -1.23, "spread": "0.49 eV (38%)"}, "vibrations": "calculated", "log10_prefactor_per_second_at_250_C": 13.1, "notes_on_the_results": {"doubts": ["By r²SCAN+rVV10 at 250 °C its H could return within a second, so its rate holds only if that H is carried off."]}}, "log10_rate_of_the_fastest_reaction_per_site_per_second": {"r²SCAN+rVV10": [1.4, 0.6, 0.4], "rev-vdW-DF2": [-2.8, -2.4, -2.2], "optB88-vdW": [0.9, 0.6, 0.3], "spread": [4.2, 3.0, 2.6]}, "other_reactions": [{"equation": "Y(MeCp)₃ → Y(MeCp)₂* + MeCp*", "doubts": ["Some of these results are doubtful; see the notes after them."], "r²SCAN+rVV10": {"reaction_energy_eV": -1.44}, "notes_on_the_results": {"doubts": ["At 250 °C its product mostly falls back.", "One of its bonds parts where no saddle was located, so its saddle is that of another stage.", "On its path the molecule comes near its periodic image, so the values include that contact."]}}, {"equation": "Y(MeCp)₃ → C₁₈H₂₀Y* + H*, by C–H scission, with the H going to the face's N", "r²SCAN+rVV10": {"top_eV": -0.03, "reaction_energy_eV": -0.34}, "notes_on_the_results": {"doubts": ["At 250 °C its product mostly falls back."]}}]}, "HfO₂": {"cell": "1.19 nm², 105 atoms before the gas, 1×1 k-points and 540 eV", "doubts": ["Some of these results are doubtful; see the notes after them."], "whole_molecule": {"held_by": "1 bond between its Y and the face's O", "shortest_distances_Å": {"its Y to the face's O": 2.32}, "its_most_stretched_bond": "Y–C, by 6%", "bader_charge_of_the_bound_molecule_e": -0.01, "binding_energy_eV": {"r²SCAN+rVV10": -1.64, "rev-vdW-DF2": -1.33, "optB88-vdW": -1.64, "HSE06-D3(BJ)": -1.71, "ωB97M-V": -1.69, "spread": "0.38 eV (23%)"}, "vibrations": "calculated", "desorption": {"log10_prefactor_per_second_at_250_C": 19.7, "log10_rate_constant_per_second": {"r²SCAN+rVV10": [1.4, 5.0, 7.3], "rev-vdW-DF2": [5.2, 8.0, 9.9], "optB88-vdW": [1.5, 5.0, 7.3], "HSE06-D3(BJ)": [0.6, 4.3, 6.7], "ωB97M-V": [0.9, 4.5, 6.9], "spread": [4.6, 3.7, 3.2]}}}, "fastest_reaction_by_r²SCAN+rVV10_at_250_C": {"equation": "O–H* + Y(MeCp)₃ → O–Y(MeCp)₂* + MeCpH", "sort": "exchange of its MeCp with the face's O–H", "lengths_at_its_top_Å": {"O–H, parting": 1.29, "H–C, forming": 1.35, "Y–O, forming": 2.2}, "barrier_eV": {"r²SCAN+rVV10": 0.66, "rev-vdW-DF2": 0.51, "optB88-vdW": 0.5, "HSE06-D3(BJ)": 0.67, "ωB97M-V": 0.94, "spread": "0.44 eV (67%)"}, "top_eV": {"r²SCAN+rVV10": -0.98, "rev-vdW-DF2": -0.82, "optB88-vdW": -1.14, "HSE06-D3(BJ)": -1.04, "ωB97M-V": -0.75, "spread": "0.39 eV (40%)"}, "reaction_energy_with_the_by_product_in_the_gas_eV": {"r²SCAN+rVV10": -1.79, "rev-vdW-DF2": -1.62, "optB88-vdW": -1.89, "HSE06-D3(BJ)": -1.97, "ωB97M-V": -1.86, "spread": "0.35 eV (20%)"}, "desorption_barrier_of_the_by_product_eV": "The products lie under 0.1 eV higher apart than where the path ended, which may be a strained state.", "vibrations": "calculated", "log10_prefactor_per_second_at_250_C": 12.6, "notes_on_the_results": {"doubts": ["A path with a saddle 0.26 eV lower was passed over, for its poorer product or its other stages."]}}, "log10_rate_of_the_fastest_reaction_per_site_per_second": {"r²SCAN+rVV10": [4.1, 4.1, 4.0], "rev-vdW-DF2": [4.2, 4.1, 3.7], "optB88-vdW": [4.2, 4.1, 4.1], "HSE06-D3(BJ)": [4.1, 4.1, 4.1], "ωB97M-V": [3.1, 3.9, 3.2], "spread": [1.1, 0.2, 0.9]}, "notes_on_the_results": {"doubts": ["The bound molecule comes within 2.8 Å of its periodic image, so its energy includes that contact."]}}}, "inhibitor_on_the_clean_surfaces": {"TiN(100)": {"cell": "1.16 nm², 104 atoms before the gas, 3×3 k-points and 510 eV", "whole_molecule": {"held_by": "1 bond between its N and the face's Ti", "shortest_distances_Å": {"its N to the face's Ti": 2.53}, "its_most_stretched_bond": "Si–N, by 3%", "bader_charge_of_the_bound_molecule_e": -0.07, "binding_energy_eV": {"r²SCAN+rVV10": -1.21, "rev-vdW-DF2": -0.98, "optB88-vdW": -1.16, "spread": "0.23 eV (19%)"}, "vibrations": "calculated", "desorption": {"log10_prefactor_per_second_at_250_C": 19.3, "log10_rate_constant_per_second": {"r²SCAN+rVV10": [6.1, 8.7, 10.4], "rev-vdW-DF2": [8.9, 10.9, 12.2], "optB88-vdW": [6.8, 9.2, 10.8], "spread": [2.8, 2.2, 1.8]}}}, "fastest_reaction_by_r²SCAN+rVV10_at_250_C": {"equation": "SiMe₃(NMe₂) → C₅H₁₄NSi* + H*, by C–H scission, on the face's metal atoms", "doubts": ["Some of these results are doubtful; see the notes after them."], "sort": "scission of one of its C–H bonds on the face's metal atoms", "lengths_at_its_top_Å": {"C–H, parting": 1.67}, "bader_charge_of_the_gas's_atoms_at_its_end_e": -1.1, "barrier_eV": {"r²SCAN+rVV10": 1.55, "rev-vdW-DF2": 1.55, "optB88-vdW": 1.56, "spread": "0.01 eV (1%)"}, "top_eV": {"r²SCAN+rVV10": 0.33, "rev-vdW-DF2": 0.57, "optB88-vdW": 0.41, "spread": "0.24 eV (73%)"}, "vibrations": "calculated", "log10_prefactor_per_second_at_250_C": 12.3, "notes_on_the_results": {"doubts": ["By r²SCAN+rVV10 at 250 °C its H could return within a second, so its rate holds only if that H is carried off."]}}, "log10_rate_of_the_fastest_reaction_per_site_per_second": {"r²SCAN+rVV10": [-4.5, -4.0], "rev-vdW-DF2": [-7.8, -6.7, -5.9], "optB88-vdW": [-5.9, -4.6]}, "other_reactions": [{"equation": "SiMe₃(NMe₂) → C₅H₁₄NSi* + H*, by C–H scission, with the H going to the face's N", "notes_on_the_results": {"doubts": ["At 250 °C its product mostly falls back."]}}, {"equation": "SiMe₃(NMe₂) → SiMe₃* + NMe₂*", "r²SCAN+rVV10": {"top_eV": 0.04}, "notes_on_the_results": {"doubts": ["At 250 °C its product mostly falls back."]}}]}, "HfO₂": {"cell": "1.19 nm², 105 atoms before the gas, 1×1 k-points and 540 eV", "whole_molecule": {"held_by": "1 bond between its N and the face's Hf", "shortest_distances_Å": {"its N to the face's Hf": 2.73}, "its_most_stretched_bond": "Si–N, by 4%", "bader_charge_of_the_bound_molecule_e": 0.02, "binding_energy_eV": {"r²SCAN+rVV10": -1.17, "rev-vdW-DF2": -0.89, "optB88-vdW": -1.18, "HSE06-D3(BJ)": -1.27, "ωB97M-V": -1.31, "spread": "0.42 eV (36%)"}, "vibrations": "calculated", "desorption": {"log10_prefactor_per_second_at_250_C": 19.3, "log10_rate_constant_per_second": {"r²SCAN+rVV10": [6.9, 9.3, 10.9], "rev-vdW-DF2": [10.4, 12.1, "at once"], "optB88-vdW": [6.9, 9.3, 10.9], "HSE06-D3(BJ)": [5.8, 8.4, 10.1], "ωB97M-V": [5.3, 8.0, 9.8], "spread": [5.1, 4.1, null]}}}, "fastest_reaction_by_r²SCAN+rVV10_at_250_C": {"equation": "O–H* + SiMe₃(NMe₂) → O–SiMe₃* + HNMe₂", "sort": "exchange of its NMe₂ with the face's O–H", "lengths_at_its_top_Å": {"O–H, parting": 1.67, "H–N, forming": 1.04, "Si–O, forming": 1.85}, "barrier_eV": {"r²SCAN+rVV10": 0.76, "rev-vdW-DF2": 0.59, "optB88-vdW": 0.73, "HSE06-D3(BJ)": 0.84, "ωB97M-V": 0.98, "spread": "0.39 eV (51%)"}, "top_eV": {"r²SCAN+rVV10": -0.41, "rev-vdW-DF2": -0.29, "optB88-vdW": -0.45, "HSE06-D3(BJ)": -0.43, "ωB97M-V": -0.33, "spread": "0.16 eV (39%)"}, "reaction_energy_with_the_by_product_in_the_gas_eV": {"r²SCAN+rVV10": -0.96, "rev-vdW-DF2": -0.85, "optB88-vdW": -0.94, "HSE06-D3(BJ)": -1.02, "ωB97M-V": -0.95, "spread": "0.17 eV (18%)"}, "desorption_barrier_of_the_by_product_eV": {"r²SCAN+rVV10": 0.95, "rev-vdW-DF2": 0.84, "optB88-vdW": 1.01, "HSE06-D3(BJ)": 0.97, "ωB97M-V": 0.93, "spread": "0.17 eV (18%)"}, "vibrations": "calculated", "log10_prefactor_per_second_at_250_C": 11.8}, "log10_rate_of_the_fastest_reaction_per_site_per_second": {"r²SCAN+rVV10": [1.0, 0.4, -0.1], "rev-vdW-DF2": [-0.4, -0.8, -1.0], "optB88-vdW": [1.5, 0.7, 0.2], "HSE06-D3(BJ)": [1.0, 0.5, 0.0], "ωB97M-V": [-0.3, -0.4, -0.8], "spread": [1.9, 1.5, 1.2]}, "other_reactions": [{"equation": "SiMe₃(NMe₂) → SiMe₃* + NMe₂*, with further changes of bonds", "doubts": ["Some of these results are doubtful; see the notes after them."], "notes_on_the_results": {"doubts": ["Bonds other than its own changed too, and the energies include that.", "Its reaction energy is that of a lower form of the product, to which no way was calculated."]}}]}}, "inhibitor_layers": {"TiN(100)": {"form": "a layer of SiC₅H₁₄N from SiMe₃(NMe₂), held by C–Ti and N–Ti bonds (SiMe₃(NMe₂) → SiC₅H₁₄N* + ½ H₂)", "doubts": ["Some of these results are doubtful; see the notes after them."], "molecules_in_the_cell": 4, "molecules_per_nm2": 2.2, "height_Å": 5.5, "bonds_to_the_face": {"C–Ti": {"for_each_molecule": 1.0, "mean_Å": 2.22}, "N–Ti": {"for_each_molecule": 1.0, "mean_Å": 2.41}}, "share_of_the_face_hidden_from_above": 0.92, "widest_opening_from_above_Å": 1.5, "widest_opening_with_one_missing_Å": 5.3, "energy_of_adding_the_first_eV": {"r²SCAN+rVV10": -0.99, "rev-vdW-DF2": -0.67, "optB88-vdW": -0.88, "spread": "0.32 eV (32%)"}, "notes_on_the_results": {"doubts": ["By r²SCAN+rVV10 this form wouldn't be taken up in 100 s at 100 Pa and then stay for a second, between 100 and 300 °C, so the layer may not form.", "The program warned of the cell with 1 molecule (density in vacuum).", "The program warned of the cell with 2 molecules (density in vacuum).", "The program warned of the cell with 3 molecules (density in vacuum).", "The program warned of the cell with 4 molecules (density in vacuum).", "The program warned of the cell with 5 molecules (density in vacuum).", "The program warned of the layer with a hole (density in vacuum)."]}}, "HfO₂": {"height_Å": 3.5, "bonds_to_the_face": {"Si–O": {"for_each_molecule": 1.0, "mean_Å": 1.66}}, "share_of_the_face_hidden_from_above": 0.76, "widest_opening_from_above_Å": 3.5, "widest_opening_with_one_missing_Å": 5.1, "face's_protons_left_in_the_cell": {"O–H": 5}, "energy_of_adding_the_first_eV": {"r²SCAN+rVV10": -1.02, "rev-vdW-DF2": -0.89, "optB88-vdW": -1.01, "HSE06-D3(BJ)": -1.08, "ωB97M-V": -1.03, "spread": "0.19 eV (19%)"}, "loss_by_heat": {"equation": "C₃H₉OSi* + H* → C₃H₁₀OSi", "top_eV": {"r²SCAN+rVV10": 0.8, "rev-vdW-DF2": 0.73, "optB88-vdW": 0.74, "HSE06-D3(BJ)": 0.8, "ωB97M-V": 0.88, "spread": "0.15 eV (19%)"}, "note": "In r²SCAN+rVV10 its top is crossed far faster than this, and the rate is set by the escape of what leaves.", "reaction_energy_with_the_by_product_adsorbed_eV": {"r²SCAN+rVV10": 0.79, "rev-vdW-DF2": 0.72, "optB88-vdW": 0.72, "HSE06-D3(BJ)": 0.78, "ωB97M-V": 0.82, "spread": "0.10 eV (13%)"}, "reaction_energy_with_the_by_product_in_the_gas_eV": {"r²SCAN+rVV10": 2.28, "rev-vdW-DF2": 2.02, "optB88-vdW": 2.25, "HSE06-D3(BJ)": 2.31, "ωB97M-V": 2.36, "spread": "0.34 eV (15%)"}, "vibrations": "calculated", "log10_rate_per_molecule_per_second": {"r²SCAN+rVV10": [-7.8, -2.8, 0.5], "rev-vdW-DF2": [-4.7, -0.3, 2.6], "optB88-vdW": [-7.4, 0.8], "HSE06-D3(BJ)": [-8.2, -3.1, 0.3], "ωB97M-V": [-8.7, -3.6, -0.1]}}, "loss_by_H₂O": {"equation": "C₃H₉OSi* + H₂O → C₃H₁₀OSi + OH*", "top_eV": {"r²SCAN+rVV10": 0.07, "rev-vdW-DF2": 0.14, "optB88-vdW": 0.12, "HSE06-D3(BJ)": 0.21, "ωB97M-V": 0.15, "spread": "0.14 eV"}, "reaction_energy_with_the_by_product_in_the_gas_eV": {"r²SCAN+rVV10": 0.47, "rev-vdW-DF2": 0.45, "optB88-vdW": 0.6, "HSE06-D3(BJ)": 0.62, "ωB97M-V": 0.55, "spread": "0.17 eV (36%)"}, "vibrations": "calculated", "log10_rate_per_molecule_per_second": {"r²SCAN+rVV10": [0.6, 1.0, 1.1], "rev-vdW-DF2": [0.1, 0.3, 0.5], "optB88-vdW": [0.1, 0.5, 0.7], "HSE06-D3(BJ)": [-0.7, -0.3, 0.0], "ωB97M-V": [-0.4, 0.3, 0.5], "spread": [1.3, 1.3, 1.1]}}}}, "precursor_on_a_full_layer": {"TiN(100)": "It wasn't calculated, since this layer isn't shown to stay at any of these temperatures, by any of the methods.", "HfO₂": {"note": "These take the layer as given, though r²SCAN+rVV10 doesn't show it to stay at 350 °C.", "cell": "1.19 nm², with 141 atoms in the slab and its layer, 1×1 k-points and a cutoff of 540 eV", "whole_molecule": {"held_by": "no bond or hydrogen bond, going by distances", "shortest_distances_Å": {"its H to an inhibitor's H": 2.1}, "height_of_its_Y_above_the_undisturbed_layer's_highest_heavy_atom_Å": 1.5, "bader_charge_of_the_bound_molecule_e": 0.0, "binding_energy_eV": {"r²SCAN+rVV10": -0.89, "rev-vdW-DF2": -0.75, "optB88-vdW": -1.22, "HSE06-D3(BJ)": -1.01, "ωB97M-V": -1.08, "spread": "0.47 eV (53%)"}, "vibrations": "estimated", "desorption": {"log10_prefactor_per_second_at_250_C": 18.2, "log10_rate_constant_per_second": {"r²SCAN+rVV10": [8.9, 10.7, 11.9], "rev-vdW-DF2": [10.6, 12.0, 13.0], "optB88-vdW": [5.1, 7.6, 9.3], "HSE06-D3(BJ)": [7.5, 9.6, 10.9], "ωB97M-V": [6.7, 8.9, 10.4], "spread": [5.5, 4.4, 3.7]}}}, "fastest_reaction_by_r²SCAN+rVV10_at_250_C": {"equation": "O–H* + Y(MeCp)₃ → O–Y(MeCp)₂* + MeCpH", "doubts": ["Some of these results are doubtful; see the notes after them."], "sort": "exchange of its MeCp with the face's O–H", "lengths_at_its_top_Å": {"O–H, parting": 1.4, "H–C, forming": 1.31, "Y–O, forming": 2.26}, "barrier_eV": {"r²SCAN+rVV10": 2.59, "rev-vdW-DF2": 2.52, "optB88-vdW": 2.39, "HSE06-D3(BJ)": 2.71, "ωB97M-V": 2.7, "spread": "0.32 eV (12%)"}, "top_eV": {"r²SCAN+rVV10": 1.69, "rev-vdW-DF2": 1.77, "optB88-vdW": 1.18, "HSE06-D3(BJ)": 1.7, "ωB97M-V": 1.62, "spread": "0.59 eV (35%)"}, "reaction_energy_with_the_by_product_in_the_gas_eV": {"r²SCAN+rVV10": 1.77, "rev-vdW-DF2": 1.8, "optB88-vdW": 1.33, "HSE06-D3(BJ)": 1.64, "ωB97M-V": 1.56, "spread": "0.47 eV (27%)"}, "desorption_barrier_of_the_by_product_eV": {"r²SCAN+rVV10": 0.7, "rev-vdW-DF2": 0.67, "optB88-vdW": 0.82, "HSE06-D3(BJ)": 0.68, "ωB97M-V": 0.7, "spread": "0.15 eV (21%)"}, "vibrations": "estimated", "log10_prefactor_per_second_at_250_C": 10.2, "notes_on_the_results": {"doubts": ["Its saddle wasn't followed down to the reactants and the products.", "The search drew one of the face's own O atoms 2.2 Å up, and the energies include that. No barrier to that was calculated.", "The search drew one of the face's own O atoms 2.1 Å up in the products, and the energies include that. No barrier to that was calculated.", "Other bonds changed too, or an inhibitor was pushed up, and the energies include that."]}}, "log10_rate_of_the_fastest_reaction_per_site_per_second": {"r²SCAN+rVV10": [-24.0, -20.2, -17.6], "rev-vdW-DF2": [-24.9, -21.0, -18.2], "optB88-vdW": [-17.9, -15.2, -13.4], "HSE06-D3(BJ)": [-24.0, -20.2, -17.6], "ωB97M-V": [-23.1, -19.5, -17.0], "spread": [7.0, 5.8, 4.8]}}}, "precursor_on_a_layer_with_one_molecule_missing": {"TiN(100)": "It wasn't calculated, since this layer isn't shown to stay at any of these temperatures, by any of the methods.", "HfO₂": {"note": "These take the layer as given, though r²SCAN+rVV10 doesn't show it to stay at 350 °C.", "cell": "1.19 nm², with 129 atoms in the slab and its layer, 1×1 k-points and a cutoff of 540 eV", "whole_molecule": {"held_by": "no bond or hydrogen bond, going by distances", "shortest_distances_Å": {"its Y to an inhibitor's H": 3.0}, "height_of_its_Y_above_the_undisturbed_layer's_highest_heavy_atom_Å": -0.8, "bader_charge_of_the_bound_molecule_e": 0.02, "binding_energy_eV": {"r²SCAN+rVV10": -1.09, "rev-vdW-DF2": -0.87, "optB88-vdW": -1.36, "HSE06-D3(BJ)": -1.25, "ωB97M-V": -1.3, "spread": "0.49 eV (45%)"}, "vibrations": "estimated", "desorption": {"log10_prefactor_per_second_at_250_C": 18.2, "log10_rate_constant_per_second": {"r²SCAN+rVV10": [6.5, 8.8, 10.3], "rev-vdW-DF2": [9.2, 10.9, 12.1], "optB88-vdW": [3.4, 6.2, 8.1], "HSE06-D3(BJ)": [4.7, 7.3, 9.0], "ωB97M-V": [4.0, 6.8, 8.6], "spread": [5.8, 4.7, 4.0]}}}, "fastest_reaction_by_r²SCAN+rVV10_at_250_C": {"equation": "O–H* + Y(MeCp)₃ → O–Y(MeCp)₂* + MeCpH", "doubts": ["Some of these results are doubtful; see the notes after them."], "sort": "exchange of its MeCp with the face's O–H", "lengths_at_its_top_Å": {"O–H, parting": 1.33, "H–C, forming": 1.35, "Y–O, forming": 2.34}, "barrier_eV": {"r²SCAN+rVV10": 1.37, "rev-vdW-DF2": 1.29, "optB88-vdW": 1.22, "HSE06-D3(BJ)": 1.36, "ωB97M-V": 1.6, "spread": "0.38 eV (28%)"}, "top_eV": {"r²SCAN+rVV10": 0.27, "rev-vdW-DF2": 0.42, "optB88-vdW": -0.13, "HSE06-D3(BJ)": 0.12, "ωB97M-V": 0.29, "spread": "0.55 eV (204%)"}, "reaction_energy_with_the_by_product_in_the_gas_eV": {"r²SCAN+rVV10": -0.86, "rev-vdW-DF2": -0.72, "optB88-vdW": -1.13, "HSE06-D3(BJ)": -1.07, "ωB97M-V": -1.03, "spread": "0.41 eV (48%)"}, "desorption_barrier_of_the_by_product_eV": "The products lie under 0.1 eV higher apart than where the path ended, which may be a strained state.", "vibrations": "calculated and estimated", "log10_prefactor_per_second_at_250_C": 10.7, "notes_on_the_results": {"doubts": ["Other bonds changed too, or an inhibitor was pushed up, and the energies include that."]}}, "log10_rate_of_the_fastest_reaction_per_site_per_second": {"r²SCAN+rVV10": [-6.3, -5.8, -5.5], "rev-vdW-DF2": [-8.0, -7.2, -6.6], "optB88-vdW": [-2.3, -1.9, -2.1], "HSE06-D3(BJ)": [-4.5, -4.3, -4.2], "ωB97M-V": [-6.9, -6.0, -5.6], "spread": [5.7, 5.3, 4.5]}, "other_reactions": [{"equation": "O–[C₃H₉Si]* + Y(MeCp)₃ → O–Y(MeCp)₂* + [C₃H₉Si]MeCp, where the inhibitor's group is in square brackets", "doubts": ["Its way in between the inhibitors wasn't followed all the way from the gas, and may have a higher point.", "Some of these results are doubtful; see the notes after them."], "r²SCAN+rVV10": {"reaction_energy_with_the_by_product_in_the_gas_eV": 1.04}, "notes_on_the_results": {"doubts": ["Other bonds changed too, or an inhibitor was pushed up, and the energies include that."]}}]}}, "comparison": {"about": "These are calculated steps on ideal slabs, and no forecast of whether or where a film grows, even where the methods agree. A rule that we built on such steps called 22 of 50 published cases of selective deposition rightly (44%), where always saying “no selectivity” gets 25. What follows comes from the same states as the rates above. The precursor's uptake is how often an empty site gains it for at least a second. Where the bound molecule stays that long, every collision is assumed to count, less any that a calculated saddle before that state turns back. Otherwise it's the collisions times the chance of its likeliest reaction that leaves its central atom there. It has a range where a product can fall back or carry that atom off, or where the whole molecule, if it ignored its neighbours, would fill most sites but leaves within a second, as the further step that uses that state up takes a second or no time. Where r²SCAN+rVV10 has a by-product leave within that second, its calculated exit is the further step, and gives no range. By our own criterion the inhibitor stays where a lone molecule takes the layer's form within 100 s at 100 Pa, and then can't return to the gas within a second. A form that loses an H to a metal, or an acidic one to a bare metallic nitride's N or a metal's adsorbed O (whose hop to the metal is assumed), stays instead unless it's over 0.2 eV uphill in free energy, with that H adsorbed or gone as H₂ at 0.1 Pa, and always where we lack the H's energy. The layer is then taken to be complete, unless heat removes one of its molecules, or takes one over the top of a scission on a metal (other than a β hydrogen's), within a second, which may only thin it, and the precursor then has no rate. Nor has it where a form that wouldn't last crosses such a top, or loses one of two fragments other than H, sooner than it returns to the gas. Otherwise, where no form stays the surface is taken to be clean, though a few molecules may still break there, and where only another form does, whose layer wasn't calculated, the precursor has no rate. A layer is full by our own cut-off on what a further molecule gains, and a missing molecule's site is as it was before the inhibitor came. Further bonds, cross-links and reactions of a molecule's leftover ligands are left out, and only a few sorts of loss were searched. A form that has given off a by-product is assumed not to return, though on a hydroxylated oxide it might, by taking a neighbouring OH's proton.", "the_inhibitor's_fate": {"TiN(100)": {"r²SCAN+rVV10": ["reacts too slowly to stay", "reacts too slowly to stay", "reacts too slowly to stay"], "rev-vdW-DF2": ["reacts too slowly to stay", "reacts too slowly to stay", "reacts too slowly to stay"], "optB88-vdW": ["reacts too slowly to stay", "reacts too slowly to stay", "reacts too slowly to stay"]}, "HfO₂": {"r²SCAN+rVV10": ["stays", "stays", "thins or decomposes"], "rev-vdW-DF2": ["stays", "stays", "thins or decomposes"], "optB88-vdW": ["stays", "stays", "thins or decomposes"], "HSE06-D3(BJ)": ["stays", "stays", "thins or decomposes"], "ωB97M-V": ["stays", "stays", "stays"]}}, "log10_of_the_precursor's_uptake_on_TiN(100)_over_that_on_HfO₂": {"without the inhibitor": {"r²SCAN+rVV10": ["-2.7 to -0.1", "-3.5 to -0.9", "-3.6 to -1.7"], "rev-vdW-DF2": ["-6.9 to -2.6", "-6.5 to -3.3", "-5.9 to -3.4"], "optB88-vdW": ["-3.2 to 0.0", "-3.5 to -0.4", "-3.7 to -1.1"], "spread": [4.2, 3.0, 2.3]}}, "at_250_C": {"the inhibitor": "By r²SCAN+rVV10, on TiN(100) the inhibitor reacts too slowly to stay, and on HfO₂ it stays. On TiN(100) the inhibitor would react in about 10^4.5 s, so a longer dose or a slightly lower barrier would leave some of it. On HfO₂ heat removes a better-held molecule of the layer in about 10^3 s (C₃H₉OSi* + H* → C₃H₁₀OSi, +2.3 eV). What that leaves can differ from the calculated gap. On HfO₂ H₂O removes a better-held molecule of the layer in about 10^-1 s (C₃H₉OSi* + H₂O → C₃H₁₀OSi + OH*, +0.5 eV). What that leaves can differ from the calculated gap. On HfO₂ one more molecule would still lower the free energy, by about 0.8 eV, so a real layer is probably denser, and may block better.", "without the inhibitor": "By r²SCAN+rVV10, on TiN(100) the precursor is taken up by reacting (Y(MeCp)₃ → C₁₈H₂₀Y* + H*, by C–H scission, on the face's metal atoms), at about 10^1 s⁻¹, or at about 10^3 s⁻¹ if the product of another path (Y(MeCp)₃ → Y(MeCp)₂* + MeCp*), which can fall back, is used up at once. On TiN(100) that holds only if the H that it loses doesn't return. On HfO₂ the precursor is taken up by reacting (O–H* + Y(MeCp)₃ → O–Y(MeCp)₂* + MeCpH), at about 10^4 s⁻¹. Its calculated uptake is left undecided between the two by r²SCAN+rVV10 and optB88-vdW, but at least tenfold faster on HfO₂ by rev-vdW-DF2. It's over 1 s⁻¹ on both by r²SCAN+rVV10 and optB88-vdW."}}, "run_times": {"about": "Measured hours of all the calculations that this pair draws on, most of which other records share. A card is a GPU.", "programs": ["dft", "dft", "PET-MAD-S 1.6.0", "simple-dftd3 1.7"], "r²SCAN+rVV10": {"core_hours": 2277.61}, "rev-vdW-DF2": {"core_hours": 93.98}, "optB88-vdW": {"core_hours": 141.66}, "HSE06-D3(BJ)": {"core_hours": 87.43, "card_hours": 0.21}, "ωB97M-V": {"core_hours": 212.82, "card_hours": 0.48}, "searches, and other runs": {"core_hours": 692.68, "card_hours": 0.26}}}